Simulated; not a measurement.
{"formula": "BaSb2S4", "space_group": "P2_1/c", "property": "effective masses", "method": {"name": "r²SCAN+rVV10 without spin–orbit coupling or phonons, as the bare bands' conductivity masses, averaged over each edge's carriers at 300 K", "program": "The DFT code and BoltzTraP2 26.3.1", "known_error": "In our tests against HSE06 with spin–orbit coupling, r²SCAN's mean masses were 8% off for the electrons of 12 semiconductors and 13% off for the holes of nine, which were mostly too light."}, "notes": ["A carrier's mass is the harmonic mean over directions.", "The distance to the next band is the least at one k-point, among the states within 0.1 eV of the edge.", "Spin–orbit coupling on its heavy atoms can change the masses markedly.", "Coordinates of k are in the reciprocal axes of the conventional cell.", "The remaining notes are on the crystal's structure and ground state.", "The gap in r²SCAN+rVV10 is typically 20 to 30% too narrow, by our tests."], "structure": {"cell": {"a": 8.977, "b": 8.211, "c": 20.525, "beta": 100.95}, "sites": [["Ba", "4e", 0.0183, 0.0529, 0.2981], ["Ba", "4e", 0.4778, 0.5428, 0.1912], ["Sb", "4e", 0.0757, 0.7031, 0.9693], ["Sb", "4e", 0.1991, 0.5237, 0.6241], ["Sb", "4e", 0.3464, 0.0023, 0.886], ["Sb", "4e", 0.3546, 0.1553, 0.504], ["S", "4e", 0.0037, 0.1633, 0.1517], ["S", "4e", 0.1302, 0.0052, 0.5739], ["S", "4e", 0.156, 0.1525, 0.9634], ["S", "4e", 0.2438, 0.6756, 0.7291], ["S", "4e", 0.2686, 0.1548, 0.7839], ["S", "4e", 0.278, 0.5559, 0.9152], ["S", "4e", 0.4227, 0.1543, 0.1536], ["S", "4e", 0.4626, 0.7066, 0.5604]], "relaxed_in": "r²SCAN+rVV10", "starting_structure": "a measured one from the Crystallography Open Database"}, "values": {"electron_mass_mₑ": 1.1, "electron_masses_by_direction_mₑ": {"along b": 0.94, "at 5° from the normal to the bc plane": 1.1, "at 5° from c": 1.6}, "electron_density_of_states_mass_mₑ": 1.5, "effective_density_of_conduction_states_at_300_K_per_cm3": 4.8e+19, "conduction_bottom_at": "near k = (0, 0.37, 0)", "distance_to_the_next_conduction_band_eV": 0.0, "hole_mass_mₑ": 1.8, "hole_masses_by_direction_mₑ": {"along a": 0.9, "along b": 2.2, "normal to the ab plane": 9.6}, "hole_density_of_states_mass_mₑ": 2.7, "effective_density_of_valence_states_at_300_K_per_cm3": 1.1e+20, "valence_top_at": "zone-boundary point k = (0.5, 0, 0)", "distance_to_the_next_valence_band_eV": 0.0}, "ground_state": {"method": "r²SCAN+rVV10", "program": "dft", "energy_above_hull_meV_per_atom": 0, "magnetic_order": "none"}, "run_times": {"this_property": ["r²SCAN+rVV10 single point with band energies, 7 runs (56 atoms, 9 k-points): from 16 s (bands at 2 k-points) to 6.3 min (bands at 320 k-points) on 16 vCPUs (AMD EPYC), summing to 24 min.", "BoltzTraP2, band interpolation and Boltzmann transport (56 atoms, 12 bands, 534 irreducible k-points): 8 s on 4 vCPUs (AMD EPYC).", "Together these used 6.5 vCPU-hours."]}}